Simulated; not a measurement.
{"formula": "KDy(C2O4)(SO4)·H2O", "space_group": "P2_1/c", "property": "electric field gradients and quadrupole couplings", "method": {"name": "r²SCAN+rVV10", "program": "our DFT code", "known_error": "In our tests on 74 crystals, 83 quadrupole couplings of various elements lay typically 10% from the measured ones, and within 25% four times in five, though small ones can be far off."}, "notes": ["The gradients are for atoms at rest. Vzz is the tensor's principal value of largest size. A coupling is the size of eQVzz/h, for the isotope's tabulated quadrupole moment Q (Stone, IAEA, INDC(NDS)-0833, 2021). A site's number counts its element's sites in the structure's order.", "Our tests had no ²H. Where water or a CH₃, NH₃ or NH₄ group turns, a measured coupling is an average, and can be far smaller.", "Any hyperfine field from the 4f moments of Dy is left out.", "The remaining notes are on the crystal's structure and ground state.", "Dy is calculated as trivalent, with its 4f electrons held in the core, so their moment and levels are left out. Its PAW file is pslibrary's, regenerated with an added f projector that was set by agreement with VASP.", "The gap in r²SCAN+rVV10 is usually too narrow, but the 4f levels that are left out, above all Pr's and Tb's, can really lie inside a wide gap, and make the real one narrower still."], "caution": "Some of these results are doubtful; see the notes after them.", "structure": {"cell": {"a": 6.497, "b": 8.448, "c": 14.424, "beta": 112.99}, "sites": [["K", "4e", 0.0375, 0.1515, 0.3027], ["Dy", "4e", 0.3304, 0.244, 0.5858], ["H", "4e", 0.0345, 0.4634, 0.4213], ["H", "4e", 0.2696, 0.0334, 0.9172], ["C", "4e", 0.3659, 0.5332, 0.733], ["C", "4e", 0.4113, 0.0376, 0.7791], ["S", "4e", 0.2636, 0.6655, 0.0274], ["O", "4e", 0.0531, 0.7427, 0.9611], ["O", "4e", 0.1767, 0.093, 0.945], ["O", "4e", 0.2167, 0.0521, 0.1707], ["O", "4e", 0.2466, 0.0069, 0.5034], ["O", "4e", 0.2626, 0.1278, 0.723], ["O", "4e", 0.3024, 0.689, 0.1336], ["O", "4e", 0.3481, 0.6089, 0.804], ["O", "4e", 0.3941, 0.554, 0.3449], ["O", "4e", 0.4502, 0.7364, 0.0073]], "relaxed_in": "r²SCAN+rVV10", "starting_structure": "a measured one from the Crystallography Open Database"}, "values": {"sites": {"K": {"Vzz_1e21_V_per_m2": -1.71, "asymmetry": 0.28, "Vzz_axis": "at 12° to its shortest bond (to O)", "isotope": "39K", "quadrupole_coupling_size_MHz": 2.49, "highest_NQR_line_MHz": 1.26}, "Dy": {"Vzz_1e21_V_per_m2": null}, "H1": {"Vzz_1e21_V_per_m2": 3.69, "asymmetry": 0.11, "isotope": "2H", "quadrupole_coupling_size_MHz": 0.255, "highest_NQR_line_MHz": 0.199}, "H2": {"Vzz_1e21_V_per_m2": 3.3, "asymmetry": 0.12, "isotope": "2H", "quadrupole_coupling_size_MHz": 0.228, "highest_NQR_line_MHz": 0.178}, "C1": {"Vzz_1e21_V_per_m2": 4.05, "asymmetry": 0.3}, "C2": {"Vzz_1e21_V_per_m2": 4.08, "asymmetry": 0.34}, "S": {"Vzz_1e21_V_per_m2": -1.45, "asymmetry": 0.72, "isotope": "33S", "quadrupole_coupling_size_MHz": 2.44, "highest_NQR_line_MHz": 1.32}, "O1": {"Vzz_1e21_V_per_m2": 13.8, "asymmetry": 0.06, "isotope": "17O", "quadrupole_coupling_size_MHz": 8.52, "highest_NQR_line_MHz": 2.55}, "O2": {"Vzz_1e21_V_per_m2": -13.0, "asymmetry": 0.74, "isotope": "17O", "quadrupole_coupling_size_MHz": 8.02, "highest_NQR_line_MHz": 2.21}, "O3": {"Vzz_1e21_V_per_m2": -12.2, "asymmetry": 0.57, "isotope": "17O", "quadrupole_coupling_size_MHz": 7.55, "highest_NQR_line_MHz": 2.14}, "O4": {"Vzz_1e21_V_per_m2": 14.0, "asymmetry": 0.14, "isotope": "17O", "quadrupole_coupling_size_MHz": 8.64, "highest_NQR_line_MHz": 2.58}, "O5": {"Vzz_1e21_V_per_m2": -11.7, "asymmetry": 0.51, "isotope": "17O", "quadrupole_coupling_size_MHz": 7.27, "highest_NQR_line_MHz": 2.09}, "O6": {"Vzz_1e21_V_per_m2": 13.0, "asymmetry": 0.03, "isotope": "17O", "quadrupole_coupling_size_MHz": 8.03, "highest_NQR_line_MHz": 2.41}, "O7": {"Vzz_1e21_V_per_m2": -11.7, "asymmetry": 0.54, "isotope": "17O", "quadrupole_coupling_size_MHz": 7.27, "highest_NQR_line_MHz": 2.07}, "O8": {"Vzz_1e21_V_per_m2": -11.6, "asymmetry": 0.65, "isotope": "17O", "quadrupole_coupling_size_MHz": 7.2, "highest_NQR_line_MHz": 2.02}, "O9": {"Vzz_1e21_V_per_m2": 14.0, "asymmetry": 0.03, "isotope": "17O", "quadrupole_coupling_size_MHz": 8.69, "highest_NQR_line_MHz": 2.61}}}, "ground_state": {"method": "r²SCAN+rVV10", "program": "our DFT code", "energy_above_hull_meV_per_atom": 14, "magnetic_order_without_4f_moments": "none"}, "notes_on_the_results": {"notes": ["In 10²¹ V/m², Vzz comes out as −6.27 (asymmetry 0.94) at Dy. That isn't given as a value, since the 4f electrons are frozen as a round shell, which leaves out their own gradient.", "Where the asymmetry is near 1, Vzz's sign and axis say little."]}, "run_times": {"this_property": ["Our DFT code, r²SCAN+rVV10 single point with electric field gradients (64 atoms, 60 k-points): 28 s on 16 vCPUs (AMD EPYC)."]}}